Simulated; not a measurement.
{"material": "amorphous Hf₇₀Zr₂₀Al₁₀ oxide", "family": "amorphous high-κ oxides", "design": {"base": "Hf", "second": "Zr", "second_percent": 20, "third": "Al", "third_percent": 10, "fourth": null, "fourth_percent": 0, "nitrogen": 0}, "nominal_atomic_percent": {"Al": 3.39, "Hf": 23.73, "O": 66.1, "Zr": 6.78}, "method": "One cell of this glass, which learned potentials quenched from the melt and DFT then relaxed. One cell's values scatter about the glass's. Springs kept the hot anions from pairing. So fast a quench leaves more disorder than a real glass has, and the composition may really crystallise or unmix. VASP then calculated the cells in r²SCAN+rVV10 at one k-point, without spin. A cell counts as relaxed if no force is over 0.15 eV/Å. A learned potential proposes how the ions follow a strain or a field, and directions in which it slides are pinned. That can leave one cell's modulus a fifth too high. The moduli are Voigt's averages, an upper bound. Neighbours are counted within 1.32 times the cation's usual distance to its three nearest anions, and their means are over the cations. The mean bond length averages each kind of bond's median. The formation energy is from the elements' crystals and molecules, whose runs had their own cutoff and k-meshes, with no correction. The electrons' responses are plain r²SCAN's. The spectrum is of independent electrons on a finer mesh, with the empty bands raised by HSE06's shift. Tauc's line is fitted where α is 30,000 to 200,000 per cm, and no gap is given where it ends well below the cells' lowest transitions. The index is at 633 nm, from ε∞ in a finite field, with that spectrum's dispersion.", "check_against_measurements": {"summary": "Against measurements on dense films and bulk glasses of oxides and oxynitrides, this method's mean error, and its root-mean-square error in a change, were: density 1% low and 5% (45 cases); Young's modulus 18% low and 21% (29 cases); index 1% high and 3% (34 cases); dielectric constant κ 3% low and 37% (76 cases); Tauc gap 13% low and 23% (31 cases, and 1 with no value). Over amorphous materials of all sorts, they were 1% high and 2% for 50 bond lengths, and 1% high and 13% for 53 coordination numbers. No formation energy or thermal conductivity was compared.", "properties": {"density": {"bar": "met", "least_change_taken_as_resolved": "12%"}, "Young's modulus": {"bar": "missed, with an error in a change of 21% (23% among films), against a bar of 11% and 64% for predicting no change", "least_change_taken_as_resolved": "26%"}, "refractive index": {"bar": "missed, with an error in a change of 4.1% among films, against a bar of 3.5% and 19% for predicting no change", "least_change_taken_as_resolved": "7%"}, "dielectric constant κ": {"bar": "missed, with an error in a change of 37% (45% among films), against a bar of 15% and 90% for predicting no change", "least_change_taken_as_resolved": "57%"}, "Tauc gap": {"bar": "missed, with an error in a change of 23%, against a bar of 9% and 39% for predicting no change", "least_change_taken_as_resolved": "26%"}, "mean bond length": {"bar": "missed, with an error in a change of 2.7% among films, against a bar of 2% and 22% for predicting no change", "least_change_taken_as_resolved": "4%"}, "mean coordination number": {"bar": "missed, with an error in a change of 13% (15% among films), against a bar of 10% and 69% for predicting no change", "least_change_taken_as_resolved": "17%"}}}, "atoms_in_the_cell": {"Al": 4, "Hf": 24, "O": 68, "Zr": 7}, "density_g_per_cm3": 7.977, "youngs_modulus_gpa": 134.331, "mean_coordination": 6.057, "mean_bond_length_angstrom": 2.072, "formation_energy_ev_per_atom": -3.649, "static_dielectric_constant": 18.192, "refractive_index": 2.069, "tauc_gap_ev": 5.529, "bulk_modulus_gpa": 119.421, "shear_modulus_gpa": 51.173, "electronic_dielectric_constant": 4.159, "hse06_gap_between_levels_at_gamma_ev": 5.495, "failures": [], "structure_from_the_learned_potential": {"cubic_cell_side_angstrom": 10.861, "positions_angstrom": {"Al": [[10.36, 3.728, 1.195], [8.826, 2.532, 3.84], [0.761, 2.26, 3.4], [2.283, 7.161, 8.176]], "Hf": [[10.779, 6.648, 10.1], [7.406, 4.323, 9.911], [5.149, 7.715, 2.208], [8.672, 6.602, 7.265], [4.797, 1.723, 7.77], [6.56, 8.952, 6.624], [1.955, 6.991, 2.34], [1.489, 1.16, 0.813], [9.02, 10.804, 4.755], [3.819, 6.761, 5.561], [2.447, 4.389, 10.441], [10.574, 5.634, 4.311], [5.786, 2.034, 4.345], [7.033, 5.403, 4.671], [5.103, 4.636, 7.587], [9.407, 3.208, 7.008], [9.888, 9.204, 1.283], [0.726, 8.539, 5.533], [3.319, 10.091, 6.328], [10.204, 9.462, 8.29], [3.511, 10.616, 3.125], [5.13, 1.682, 0.621], [1.819, 3.734, 6.271], [5.105, 6.854, 9.621]], "O": [[8.69, 3.034, 8.91], [1.922, 2.429, 9.979], [4.792, 8.254, 0.257], [7.214, 7.165, 5.869], [9.758, 7.107, 1.184], [8.229, 4.771, 6.386], [8.631, 10.695, 0.833], [10.05, 3.642, 3.074], [1.318, 5.265, 3.169], [3.386, 0.177, 0.985], [6.632, 5.716, 8.453], [2.955, 1.075, 7.201], [10.692, 4.23, 5.731], [8.827, 1.933, 5.677], [5.23, 1.044, 2.579], [7.66, 1.143, 3.436], [6.248, 6.146, 2.958], [1.267, 10.128, 7.31], [0.497, 2.717, 7.508], [6.11, 10.679, 0.582], [10.09, 9.737, 6.006], [0.553, 7.618, 3.739], [3.236, 8.218, 9.257], [7.005, 2.458, 0.156], [4.045, 6.437, 7.665], [7.508, 0.091, 9.031], [7.336, 3.52, 4.035], [2.227, 9.722, 4.642], [1.959, 3.016, 4.462], [10.252, 6.904, 5.967], [5.765, 2.606, 6.279], [3.027, 5.543, 1.272], [10.155, 0.568, 8.807], [5.894, 3.207, 8.806], [8.496, 8.573, 7.657], [3.108, 8.722, 2.15], [3.744, 3.092, 0.972], [1.262, 3.054, 1.807], [1.981, 1.024, 2.87], [6.519, 5.953, 0.136], [5.39, 9.388, 3.166], [4.209, 5.035, 9.673], [10.249, 1.272, 3.774], [9.912, 8.75, 10.141], [1.685, 10.676, 9.969], [0.451, 4.902, 0.222], [0.705, 10.174, 1.333], [2.407, 8.009, 6.553], [5.178, 10.532, 7.473], [4.749, 8.576, 5.784], [7.173, 8.241, 1.653], [8.944, 9.581, 3.16], [3.451, 3.468, 7.492], [8.699, 4.519, 0.744], [2.18, 5.583, 5.78], [10.277, 2.043, 0.483], [4.654, 0.925, 9.656], [8.744, 5.965, 3.599], [1.663, 5.738, 9.088], [7.235, 10.348, 5.471], [5.242, 5.314, 5.651], [9.215, 5.82, 9.065], [3.693, 6.73, 3.533], [4.274, 0.497, 4.913], [4.621, 3.462, 3.693], [0.501, 7.758, 8.339], [1.377, 7.648, 0.492], [6.068, 8.323, 8.594]], "Zr": [[7.056, 10.306, 2.309], [5.879, 10.091, 9.543], [8.671, 1.304, 10.236], [3.026, 3.995, 2.708], [2.665, 9.189, 0.095], [7.965, 6.284, 1.64], [1.322, 1.076, 8.443]]}}, "structure_relaxed_by_dft": {"cubic_cell_side_angstrom": 10.839, "positions_angstrom": {"Al": [[10.342, 3.718, 1.193], [8.82, 2.533, 3.837], [0.783, 2.266, 3.416], [2.272, 7.126, 8.134]], "Hf": [[10.756, 6.628, 10.063], [7.371, 4.305, 9.9], [5.141, 7.688, 2.165], [8.645, 6.592, 7.249], [4.786, 1.71, 7.766], [6.549, 8.95, 6.608], [1.94, 6.982, 2.32], [1.508, 1.172, 0.823], [9.008, 10.79, 4.753], [3.807, 6.757, 5.537], [2.45, 4.382, 10.411], [10.558, 5.631, 4.291], [5.796, 2.018, 4.35], [7.013, 5.398, 4.66], [5.105, 4.608, 7.55], [9.372, 3.21, 7.007], [9.902, 9.167, 1.29], [0.72, 8.506, 5.545], [3.314, 10.07, 6.314], [10.174, 9.448, 8.266], [3.52, 10.58, 3.128], [5.121, 1.673, 0.639], [1.792, 3.777, 6.281], [5.084, 6.84, 9.579]], "O": [[8.663, 3.029, 8.907], [1.925, 2.43, 9.958], [4.823, 8.301, 0.215], [7.19, 7.157, 5.851], [9.747, 7.076, 1.182], [8.185, 4.76, 6.378], [8.641, 10.648, 0.828], [10.034, 3.649, 3.072], [1.325, 5.254, 3.153], [3.408, 0.174, 0.991], [6.605, 5.7, 8.438], [2.952, 1.057, 7.206], [10.643, 4.231, 5.723], [8.801, 1.925, 5.684], [5.233, 1.04, 2.594], [7.671, 1.146, 3.416], [6.226, 6.131, 2.946], [1.238, 10.108, 7.284], [0.486, 2.725, 7.5], [6.13, 10.677, 0.592], [10.048, 9.696, 6.002], [0.558, 7.605, 3.728], [3.209, 8.164, 9.242], [6.987, 2.459, 0.173], [4.017, 6.401, 7.631], [7.484, 0.061, 9.022], [7.328, 3.511, 4.039], [2.231, 9.687, 4.62], [1.965, 3.035, 4.485], [10.212, 6.887, 5.942], [5.735, 2.641, 6.28], [3.034, 5.55, 1.247], [10.128, 0.568, 8.804], [5.873, 3.184, 8.804], [8.458, 8.558, 7.645], [3.113, 8.688, 2.121], [3.727, 3.081, 0.978], [1.262, 3.056, 1.815], [2.002, 1.036, 2.873], [6.489, 5.951, 0.141], [5.373, 9.351, 3.146], [4.205, 5.012, 9.647], [10.253, 1.281, 3.796], [9.916, 8.715, 10.119], [1.697, 10.664, 9.945], [0.455, 4.894, 0.226], [0.743, 10.145, 1.329], [2.422, 8.024, 6.55], [5.17, 10.503, 7.46], [4.743, 8.556, 5.763], [7.163, 8.219, 1.654], [8.956, 9.562, 3.155], [3.425, 3.469, 7.475], [8.681, 4.498, 0.744], [2.112, 5.638, 5.771], [10.269, 2.027, 0.492], [4.645, 0.919, 9.65], [8.72, 5.966, 3.595], [1.638, 5.706, 9.038], [7.196, 10.359, 5.427], [5.219, 5.317, 5.62], [9.187, 5.799, 9.042], [3.677, 6.702, 3.512], [4.275, 0.495, 4.915], [4.625, 3.444, 3.696], [0.477, 7.728, 8.27], [1.366, 7.63, 0.471], [6.038, 8.299, 8.552]], "Zr": [[7.06, 10.267, 2.313], [5.84, 10.047, 9.553], [8.648, 1.288, 10.225], [3.039, 4.008, 2.708], [2.658, 9.179, 0.088], [7.95, 6.259, 1.638], [1.31, 1.083, 8.422]]}}, "run_times": ["melt and quench on the learned potential PET-MAD-S 1.6 (with VASP's single points, to correct its pressure), 6 runs (98 to 103 atoms): 7,082 to 10,387 s each on 4 vCPUs (AMD EPYC).", "r²SCAN+rVV10 relaxation in VASP, 6 runs (98 to 103 atoms): 401 to 672 s each on 16 vCPUs (AMD EPYC).", "r²SCAN response to a field in VASP, 4 runs (98 to 103 atoms): 1,231 to 1,819 s each on 16 vCPUs (AMD EPYC, Intel Xeon).", "r²SCAN+rVV10 force constants in VASP, 4 runs (98 to 103 atoms): 486 to 955 s each on 16 vCPUs (AMD EPYC, Intel Xeon).", "r²SCAN+rVV10 elastic constants in VASP, 6 runs (98 to 103 atoms): 805 to 2,010 s each on 16 vCPUs (AMD EPYC, Intel Xeon).", "HSE06 levels in VASP, 4 runs (98 to 103 atoms): 216 to 329 s each on 16 vCPUs (AMD EPYC).", "r²SCAN optical spectrum in VASP, 4 runs (98 to 103 atoms): 555 to 1,000 s each on 16 vCPUs (AMD EPYC)."]}